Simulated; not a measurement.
{"formula": "As2Se3", "space_group": "P-1", "property": "lattice thermal conductivity", "of": {"temperature_K": 600}, "method": {"name": "the phonons' Boltzmann equation with three-phonon, four-phonon and isotope scattering, and wave-like tunnelling between branches, on forces from r²SCAN+rVV10", "program": "The DFT code, phono3py 4.13 and FourPhonon 1.3, with our own scripts for the force constants", "known_error": "Our test against measurement left out runs that failed such a check."}, "notes": ["An element's sites are numbered in the order in which the structure lists them.", "Wavevectors q are in the reciprocal axes of the conventional cell.", "The remaining notes are on the crystal's structure and ground state.", "The gap in r²SCAN+rVV10 is typically 20 to 30% too narrow, by our tests."], "caution": "Some of these results are doubtful; see the notes after them.", "values": {"conductivity_W_per_m_K": null}, "structure": {"cell": {"a": 6.063, "b": 9.103, "c": 10.547, "alpha": 102.12, "beta": 102.63, "gamma": 89.73}, "sites": [["As", "2i", 0.0573, 0.1292, 0.1643], ["As", "2i", 0.1786, 0.8173, 0.3373], ["As", "2i", 0.3925, 0.6878, 0.6667], ["As", "2i", 0.3942, 0.3701, 0.8275], ["Se", "2i", 0.0545, 0.2848, 0.8804], ["Se", "2i", 0.0854, 0.0779, 0.3829], ["Se", "2i", 0.2316, 0.3792, 0.2438], ["Se", "2i", 0.2604, 0.4275, 0.6104], ["Se", "2i", 0.3219, 0.7824, 0.8853], ["Se", "2i", 0.4955, 0.881, 0.2551]], "relaxed_in": "r²SCAN+rVV10", "starting_structure": "a guess, made by putting other elements into another crystal's structure, and relaxing or resizing it with learned potentials"}, "ground_state": {"method": "r²SCAN+rVV10", "program": "dft", "energy_above_hull_meV_per_atom": 21, "magnetic_order": "none"}, "notes_on_the_results": {"notes": ["The conductivity isn't settled, since much of the heat would pass by tunnelling between modes, which this method overestimates in a crystal of weakly bound layers, chains or molecules.", "The solution itself came to 0.45 W/(m K), as a mean over directions. That and the figures below may be far off, and count as no values. The force constants were fitted to the forces in 142 randomly displaced supercells, with Born charges found by perturbation theory with r²SCAN.", "By direction, the solution came to 0.62 W/(m K) along a, 0.48 along b and 0.28 along c, and its principal values are 0.25, 0.48 and 0.62. The lowest lies along the normal to a and b. The lowest isn't settled, since much of it is tunnelling between modes, which this method overestimates across weakly bound layers or chains.", "The heat capacity is 1.47 MJ/(m³ K). In displacements as large as classical thermal motion's, the cubic forces are 25% of the harmonic ones. The strongest bonds set that figure, which says little of a loosely held atom. Over all the modes, most of which carry little heat, the phonons' widths are on average 4.7% of their frequencies, and would be 2.8% without four-phonon scattering. Four-phonon collisions make 22% of the scattering of those that carry the heat.", "Half of the heat is carried by phonons below 25 cm⁻¹, and nine tenths below 95, in a spectrum that reaches 279 and whose widest gap runs from 139 to 216. Half is carried by free paths of over 5.2 nm, in modes that hold 1.3% of the heat capacity. Half is carried by phonons that are faster than 1.3 km/s, and half by those that live longer than 3.7 ps. These medians follow whichever modes still carry the heat, so more scattering can raise them.", "By frequency, in steps of 20 cm⁻¹ from zero, the shares of the heat are 38, 34, 8, 7, 4, 3 and 4%, with 2% above 140. By branch, counted from the lowest at each wavevector, the first 6 carry 20, 18, 14, 10, 6 and 4%, and the other 54 together 28%.", "These are the 8 modes with the largest shares of the heat on this mesh of 315 wavevectors, each with its number of equivalent wavevectors, its frequency, speed and lifetime, and their joint share: branch 3 at q = (1/9, 0, 0), ×2, 18 cm⁻¹, 2.9 km/s, 12 ps, 3.0%; branch 3 at q = (0, 1/7, 0), ×2, 12 cm⁻¹, 2.2 km/s, 18 ps, 2.3%; branch 3 at q = (1/9, 0, −1/5), ×2, 19 cm⁻¹, 2.8 km/s, 8.4 ps, 2.0%; branch 2 at q = (0, 1/7, 0), ×2, 9 cm⁻¹, 1.9 km/s, 21 ps, 1.7%; branch 2 at q = (1/9, 0, 0), ×2, 11 cm⁻¹, 1.7 km/s, 18 ps, 1.5%; branch 1 at q = (1/9, 0, 0), ×2, 6 cm⁻¹, 1.6 km/s, 18 ps, 1.3%; branch 4 at q = (1/9, 1/7, −1/5), ×2, 24 cm⁻¹, 2.6 km/s, 6.0 ps, 1.1%; branch 1 at q = (0, 1/7, −1/5), ×2, 10 cm⁻¹, 1.7 km/s, 12 ps, 1.0%. The modes nearest Γ also stand for the longer waves that the mesh misses, so their shares, and those of the lowest frequencies, depend on the mesh. The four-phonon rates are sampled at random, so the lifetime and share of a mode that is scattered mostly that way can be far off.", "It would be 24% higher without four-phonon scattering, the same with one isotope of each element, and 2% lower by relaxation times, which treat every collision as resisting the flow. Tunnelling between modes gives 31% of it, or 0.14 W/(m K), which is left out of the shares of the heat above. Our own correction for the longest sound waves, which phono3py's mesh samples poorly, gives 8% of the conductivity. In grains of 100 nm, whose walls scatter every phonon, it is 0.42 W/(m K), or 93% as much. That includes 0.14 W/(m K) of tunnelling, which was calculated again with the walls' scattering added to the modes' widths. Of the heat in those grains, tunnelling aside, half is carried below 26 cm⁻¹ and nine tenths below 99, and the lowest three branches carry 49%. Tunnelling isn't calculated again for the mean values without four-phonon scattering and with one isotope of each element, but is held at 0.14 W/(m K).", "By the fitted force constants, the lowest optical mode at Γ is 15 cm⁻¹, moving the atoms mostly along a, with 64% of its kinetic energy on Se (12% on Se3 and 11% on Se1) and 36% on As; and the lowest mode of the waves that double the cell, at q = (0, 0, 1/2), is 5 cm⁻¹, moving the atoms mostly along a, with 62% of its kinetic energy on Se (11% on Se6 and 11% on Se2) and 38% on As (10% on As2). Under 40 cm⁻¹ the fit can be off by tens of cm⁻¹, and can hide a weak instability. A mode can be low because its atoms are heavy, so these shares needn't show which atom is held most loosely.", "At 600 K its phonons are strongly damped. Heat then also shifts their frequencies, which is left out, and can change the value by a third or more.", "In its harmonic spectrum, by frozen waves, a mode at Γ or on the zone's boundary is too soft, beside the calculation's noise, to be sure of its frequency or that it's real.", "The remaining notes are on the crystal's structure and ground state.", "The crystal lies 21 meV per atom above another structure of this formula, a measured one (COD 9011471) in space group P2_1/c."]}, "run_times": {"this_property": ["Drawing of randomly displaced supercells: 3 s on 4 vCPUs (AMD EPYC).", "r²SCAN+rVV10 single point, 146 runs: from 13 s (60 atoms, 6 k-points) to 2.2 min (100 atoms, 6 k-points) on 16 vCPUs, summing to 2.1 h.", "r²SCAN DFPT permittivity and Born charges with their ground state (20 atoms, 36 k-points, further k-points of its own for the field's response): 2.0 min on 16 vCPUs (AMD EPYC).", "phono3py and FourPhonon, phonon Boltzmann transport with three-phonon scattering and randomly sampled four-phonon processes, after a fit of force constants to given forces (20 atoms, 315 three-phonon q-points): 14 min on 16 vCPUs (AMD EPYC).", "Together these used 38 vCPU-hours."]}}